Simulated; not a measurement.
{"formula": "Lu3AlO6", "space_group": "R-3", "property": "spin–orbit splittings at the band edges", "method": {"name": "r²SCAN with spin–orbit coupling", "program": "dft", "known_error": "In our tests on 11 semiconductors with no atom heavier than tellurium, r²SCAN's split-off energies were typically 5% under the measured ones (in Carrier and Wei, arXiv:cond-mat/0403409), while its gaps are usually too narrow, and its spin splittings have had only one test against measurement (Sakano et al., arXiv:1205.3005)."}, "notes": ["The bands, and so the gap, were made self-consistent with spin–orbit coupling, with no atom moved.", "The crystal has an inversion, which with time reversal keeps every level twofold, so no band's spins are split.", "r²SCAN puts lutetium's filled 4f level too high, so it may form the valence top here or mix into it, where a real crystal's doesn't.", "Coordinates of k are in the reciprocal axes of the conventional cell.", "The remaining notes are on the crystal's structure and ground state.", "The gap in r²SCAN is typically 20 to 30% too narrow, by our tests."], "values": {"r²SCAN_gap_without_the_coupling_eV": 4.96, "r²SCAN_gap_with_the_coupling_eV": 4.84, "valence_top_at": "zone-boundary point k = (0.5, 0.5, 0)", "conduction_bottom_at": "Γ", "valence_spin_splitting_meV": 0, "valence_spin_splitting_coefficient_α_eV_Å": 0, "conduction_spin_splitting_meV": 0, "conduction_spin_splitting_coefficient_α_eV_Å": 0}, "structure": {"cell": {"a": 9.06, "c": 10.428}, "sites": [["Lu", "18f", 0.0418, 0.2679, 0.2034], ["Al", "3a", 0, 0, 0], ["Al", "3b", 0, 0, 0.5], ["O", "18f", 0.0274, 0.1818, 0.8888], ["O", "18f", 0.0272, 0.1975, 0.4028]], "relaxed_in": "r²SCAN", "starting_structure": "a calculated one from the Materials Project"}, "ground_state": {"method": "r²SCAN", "program": "dft", "energy_above_hull_meV_per_atom": 33, "magnetic_order": "none"}, "notes_on_the_results": {"notes": ["Without the coupling, neither edge is a threefold level that lies clear of the other bands, so no split-off energy is given."]}, "run_times": {"this_property": ["r²SCAN+SOC single point with band energies (20 atoms, 54 k-points, with a search for the band edges over many further k-points): 22 s on 16 vCPUs (AMD EPYC)."]}}